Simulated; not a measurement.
{"formula": "Mg4Te3Se", "space_group": "P-4m2", "property": "surface energy and band edges", "of": {"face": "(0 0 1)", "terminations": ["half a plane of Mg, with Te at 1.64 Å, Mg at 3.27 Å and Se at 4.62 Å beneath it as cut", "half a plane of Mg, with Te at 1.65 Å, Mg at 3.29 Å, Te at 4.93 Å, Mg at 6.57 Å and Se at 7.91 Å beneath it as cut"]}, "method": {"name": "r²SCAN+rVV10 on a slab, with HSE06 for the band edges that are marked so", "program": "dft", "known_error": "In our tests on ten faces, ionisation energies were on average 0.4 eV off in HSE06 and 0.8 in r²SCAN, and up to 1.1 and 1.7 too low (MgO), and seven faces' affinities 0.3 and 0.4 eV off on average, and up to 0.9 and 1.2; the surface energy is untested."}, "notes": ["The band edges are the crystal's own, and leave out the face's states in the gap, which either side may hold.", "The cut leaves half of one plane on each side, and a face that ends in a whole plane can have very different values.", "The cut breaks 10.0 Mg–Te (2.78 Å) bonds per nm², for the two new faces together.", "The slab's two sides differ, so its energy and stress are their means, and any pair of numbers is in the order of the terminations.", "The slab is bare and stoichiometric. A learned potential (PET-OMat) chose its cut and starting positions, from which r²SCAN+rVV10 relaxed it, with its middle held. A reconstruction may have been missed.", "The remaining notes are on the crystal's structure and ground state.", "The gap in r²SCAN+rVV10 is typically 20 to 30% too narrow, by our tests.", "With spin–orbit coupling a gap in r²SCAN+rVV10 is usually too narrow, so it needn't be nearer the real one than the gap without."], "caution": "Some of these results are doubtful; see the notes after them.", "values": {"mean_surface_energy_J_per_m2": 0.69, "ionisation_energy_eV": [7.1, 5.87], "electron_affinity_eV": [4.34, 3.1], "ionisation_energy_hse06_eV": [7.33, 6.09], "electron_affinity_hse06_eV": [4.27, 3.03], "filled_surface_states_above_valence_top_eV": 0.86, "mean_tensile_surface_stress_averaged_over_directions_N_per_m": -0.5, "outer_atoms_move_out_from_slab_middle_A": [{"Mg": -2.34}, {"Mg": -1.5}]}, "structure": {"cell": {"a": 4.476, "c": 12.533}, "sites": [["Mg", "2g", 0, 0.5, 0.1314], ["Mg", "2g", 0, 0.5, 0.6074], ["Te", "1a", 0, 0, 0], ["Te", "2f", 0.5, 0.5, 0.2623], ["Se", "1d", 0, 0, 0.5]], "relaxed_in": "r²SCAN+rVV10", "starting_structure": "a calculated one from the Materials Project", "slab": {"atoms": 32, "thickness_A": 25.1, "surface_cell": {"a": 6.33, "b": 6.33, "gamma": 90.0}}}, "ground_state": {"method": "r²SCAN+rVV10", "program": "dft", "energy_above_hull_meV_per_atom": 19, "magnetic_order": "none"}, "notes_on_the_results": {"notes": ["Relaxing moves Mg atoms by up to 2.3 Å, so the values are of a face that has rearranged, and may no longer end as it was cut.", "The surface stress isn't converged with thickness: a thinner slab gives -0.3 N/m.", "The values leave out spin–orbit coupling, which takes the crystal's gap from 2.76 to 2.51 eV, and can move both band edges.", "Another cut of this face gives 0.71 J/m², as the mean of its two sides."]}, "run_times": {"this_property": ["The learned potential PET-OMat, first guess at the structure, which DFT may not use (8 atoms): 14 s on 4 vCPUs (AMD EPYC).", "The learned potential PET-OMat, screening and relaxations of candidate slabs, 3 runs (at most 128 atoms): from 20 s (1 face) to 4.3 min (14 faces) on 16 vCPUs, summing to 5.0 min.", "r²SCAN+rVV10 single point, 9 runs (cell with vacuum): from 21 s (24 atoms, 10 k-points) to 64 s (64 atoms, 8 k-points) on 16 vCPUs (AMD EPYC), summing to 5.3 min.", "r²SCAN+rVV10 single point, 9 runs: from 16 s (16 atoms, 4 k-points, cell with vacuum) to 39 s (40 atoms, 2 k-points, cell with vacuum) on 4 vCPUs (AMD EPYC), summing to 3.3 min.", "r²SCAN+rVV10 relaxation in a fixed cell, 8 runs (cell with vacuum): from 16 s (16 atoms, 9 k-points, 6 steps) to 62 s (64 atoms, 3 k-points, 5 steps) on 16 vCPUs (AMD EPYC), summing to 4.6 min.", "r²SCAN+rVV10 single point with band energies, 4 runs (cell with vacuum): from 32 s (32 atoms, 16 k-points, bands at 13 k-points) to 3.4 min (64 atoms, 8 k-points, bands at 14 k-points) on 16 vCPUs (AMD EPYC), summing to 6.2 min.", "r²SCAN+rVV10 single point with band energies (8 atoms, 36 k-points, bands at 1 k-point): 10 s on 4 vCPUs (AMD EPYC).", "HSE06 single point (8 atoms, 36 k-points): 14 s on 16 vCPUs (AMD EPYC).", "HSE06 single point, 4 runs (cell with vacuum): from 1.8 min (24 atoms, 3 k-points) to 52 min (40 atoms, 2 k-points) on 16 vCPUs (AMD EPYC), summing to 58 min.", "Together these used 21 vCPU-hours.", "These runs were for 4 cuts of its faces together."]}}